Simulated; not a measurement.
{"formula": "Ti4Mo2C3As3", "space_group": "C2/c", "property": "plasma frequency and Fermi velocity", "method": {"name": "r²SCAN", "program": "The DFT code and BoltzTraP2 26.3.1", "known_error": "In our tests on 28 metals, its plasma frequencies missed the measured ones by 13% in the median and were mostly too high, most of all in the magnets Fe and FeSn, at 1.7 and 2.6 times the measured."}, "notes": ["BoltzTraP2 interpolated the bands from 1357 irreducible k-points. The sums over the Fermi surface are at 300 K, without spin–orbit coupling. The plasma frequency is Drude's, unscreened. All electrons are taken to have one mean free path λ, which isn't calculated. Correlations that make electrons heavier are left out."], "values": {"plasma_frequency_eV": 2.52, "rms_fermi_velocity_1e5_m_per_s": 3.11, "resistivity_times_mean_free_path_1e-16_ohm_m2": 27.1, "lowest_plasma_frequency_eV": 2.26, "highest_plasma_frequency_eV": 2.71, "resistivity_times_mean_free_path_along_best_axis_1e-16_ohm_m2": 23.8, "resistivity_times_mean_free_path_along_worst_axis_1e-16_ohm_m2": 31.8}, "structure": {"cell": {"a": 9.686, "b": 5.609, "c": 12.1, "beta": 105.45}, "sites": [["Ti", "8f", 0.1157, 0.0816, 0.0973], ["Ti", "8f", 0.2167, 0.0846, 0.4027], ["Mo", "8f", 0.0566, 0.4145, 0.9122], ["C", "4c", 0.25, 0.25, 0], ["C", "8f", 0.0854, 0.2433, 0.4999], ["As", "4e", 0, 0.9132, 0.25], ["As", "8f", 0.1654, 0.418, 0.2508]], "relaxed_in": "r²SCAN", "starting_structure": "a calculated one from the Open Quantum Materials Database"}, "ground_state": {"method": "r²SCAN", "program": "dft", "energy_above_hull_meV_per_atom": 0, "magnetic_order": "none"}, "notes_on_the_results": {"notes": ["The plasma frequency is 2.71 eV at 3° from the normal to the bc plane, 2.55 along b and 2.26 at 3° from c, with a root mean square of 2.52. On their own k-mesh, these sums have 0.33 states per eV and atom at the Fermi level.", "The resistivity times λ is 23.8 × 10⁻¹⁶ Ω m² at 8° from a, 26.8 along b and 31.8 at 8° from the normal to the ab plane, with a harmonic mean of 27.1."]}, "run_times": {"this_property": ["r²SCAN single point with band energies, 8 runs (24 atoms, 144 k-points): from 28 s (bands at 86 k-points) to 74 s (bands at 320 k-points) on 16 vCPUs, summing to 7.9 min.", "BoltzTraP2, band interpolation and Boltzmann transport, 4 runs (24 atoms): from 3 s (10 bands, 86 irreducible k-points) to 9 s (11 bands, 1,357 irreducible k-points) on 4 vCPUs (AMD EPYC), summing to 18 s.", "Together these used 2.1 vCPU-hours."]}}